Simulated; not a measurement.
{"material": "Ge₀.₉₆₈₇₅Sn₀.₀₃₁₂₅/ZnSe on GaAs(110)", "family": "junctions between semiconductors of different families", "design": {"substrate": "GaAs", "face": "110", "first": "Ge0.96875Sn0.03125", "second": "ZnSe"}, "junction": "Ge₀.₉₆₈₇₅Sn₀.₀₃₁₂₅/ZnSe on GaAs(110)", "substrate": "GaAs", "face": "110", "method": "VASP. Each layer is strained to the substrate's lattice and relaxed in r²SCAN+rVV10. Its band edges are HSE06's, plus the shift that spin–orbit coupling gives the valence edge in r²SCAN. A superlattice of the two, relaxed in r²SCAN, lines them up. An alloy's conduction edge is the centre of its lowest unfolded valley. Its valence edge comes from the centre of its cell's three top levels, split again by the standard three-band formula, with its parents' calculated splitting under this strain and the cell's own strength of spin–orbit coupling.", "check_against_measurements": {"summary": "Against 14 measured junctions between families, the barrier for holes missed by 0.38 eV on average and by up to 0.75. Ten have germanium or its tin alloy as one side, six of them from one laboratory, and all ten steps came out too large in size. Only two join a III–V to a II–VI, and both came out about 0.2 eV too small. The other two, with silicon and copper chloride, came out 0.6 eV too small, and silicon-rich layers were left out of these rules after that was seen. Ten were measured on (001), where the offset depends on the interface's make-up, and all were calculated on (110). Barriers for electrons missed by 0.34 on average, their changes were no better than predicting none, and the gaps weren't scored.", "properties": {"barrier for holes": {"bar": "missed, with values 0.38 eV off on average against a bar of 0.34, though its error in a change is 0.17 where predicting no change has 0.49", "least_change_taken_as_resolved": "0.65 eV"}}, "failed": {"barrier for electrons": "an error in a change of 0.34 eV, against a bar of 0.17 and 0.33 for predicting no change"}}, "limits": "The atoms are at rest and the interfaces abrupt. Each layer is taken as coherent and uniform, whether or not it could be grown so. This method's gaps are mostly too small, by up to about 0.3 eV in cubic III–V compounds, 0.5 in cubic II–VI ones and 0.9 in ZnO, so it can close a narrow gap that is really open. Real interfaces between families mix and dope each other, which is left out. Against the centre of the top levels in cells of 256 atoms, in r²SCAN without spin–orbit coupling, an alloy's valence edge was mostly within 0.04 eV, but up to 0.12 too low in alloys of very unlike anions, whose highest, partly localised level lay up to 0.18 above it. The small cell also mixes the valleys, so the conduction edge can lie 0.3 eV above the cell's lowest level, and is then uncertain by about 0.1.", "definition": "A barrier is the step in energy that a carrier meets in passing from the first layer into the second, as the mean of the superlattice's two interfaces. For electrons it is the second layer's conduction edge less the first's, and for holes the first layer's valence edge less the second's.", "barriers_eV": {"HSE06": {"electrons": 0.11, "holes": 1.653}, "HSE06 with spin–orbit coupling": {"electrons": 0.11, "holes": 1.629}}, "alignment_as_calculated": "of type I, with both carriers in the first layer, though its smaller barrier is near enough to zero for the method's error to change the type", "first_layer": {"material": "Ge0.96875Sn0.03125", "cell": "one special quasirandom structure of 32 atoms", "unstrained_a_by_Vegards_law_A": 5.678, "mean_strain_in_plane_percent": -0.48, "strain_along_growth_axis_percent": 0.33, "mean_tensile_stress_in_plane_GPa": -0.9, "mean_bond_lengths_A": {"Ge–Ge": 2.446, "Ge–Sn": 2.568}, "band_gap_eV": {"HSE06": 0.676, "HSE06 with spin–orbit coupling": 0.579}, "HSE06_valleys_above_conduction_edge_eV": {"L": [0.09, 0.09, 0.0, 0.0], "Γ": [0.05], "Δ": [0.32, 0.32, 0.27], "X": [0.48, 0.48, 0.4]}, "splitting_of_top_two_valence_bands_from_its_parents_under_this_strain_eV": 0.04, "small_cells_own_highest_level_above_the_valence_edge_eV": 0.0, "structure_before_relaxing": {"cell_A": [[7.992, 0.0, 0.0], [0.0, 11.302, 0.0], [0.0, 0.0, 8.053]], "symbols": ["Ge", "Ge", "Ge", "Ge", "Ge", "Ge", "Ge", "Ge", "Ge", "Ge", "Ge", "Ge", "Ge", "Ge", "Ge", "Ge", "Ge", "Ge", "Ge", "Ge", "Ge", "Ge", "Ge", "Ge", "Ge", "Ge", "Ge", "Ge", "Ge", "Sn", "Ge", "Ge"], "positions_A": [[0.0, 0.0, 1.007], [0.0, 1.413, 3.02], [1.998, 2.826, 3.02], [1.998, 4.238, 1.007], [0.0, 0.0, 5.033], [0.0, 1.413, 7.046], [1.998, 2.826, 7.046], [1.998, 4.238, 5.033], [0.0, 5.651, 1.007], [0.0, 7.064, 3.02], [1.998, 8.476, 3.02], [1.998, 9.889, 1.007], [0.0, 5.651, 5.033], [0.0, 7.064, 7.046], [1.998, 8.476, 7.046], [1.998, 9.889, 5.033], [3.996, 0.0, 1.007], [3.996, 1.413, 3.02], [5.994, 2.826, 3.02], [5.994, 4.238, 1.007], [3.996, 0.0, 5.033], [3.996, 1.413, 7.046], [5.994, 2.826, 7.046], [5.994, 4.238, 5.033], [3.996, 5.651, 1.007], [3.996, 7.064, 3.02], [5.994, 8.476, 3.02], [5.994, 9.889, 1.007], [3.996, 5.651, 5.033], [3.996, 7.064, 7.046], [5.994, 8.476, 7.046], [5.994, 9.889, 5.033]]}, "structure_after_relaxing": {"cell_A": [[7.992, 0.0, 0.0], [0.0, 11.302, 0.0], [0.0, 0.0, 8.057]], "symbols": ["Ge", "Ge", "Ge", "Ge", "Ge", "Ge", "Ge", "Ge", "Ge", "Ge", "Ge", "Ge", "Ge", "Ge", "Ge", "Ge", "Ge", "Ge", "Ge", "Ge", "Ge", "Ge", "Ge", "Ge", "Ge", "Ge", "Ge", "Ge", "Ge", "Sn", "Ge", "Ge"], "positions_A": [[-0.0, 0.027, 1.023], [0.0, 1.409, 3.021], [1.981, 2.805, 3.021], [1.982, 4.212, 1.023], [0.0, 0.026, 5.019], [0.0, 1.411, 7.049], [1.998, 2.828, 7.049], [1.982, 4.212, 5.019], [0.0, 5.657, 1.008], [-0.0, 7.061, 3.021], [1.997, 8.477, 3.021], [1.982, 9.91, 1.022], [-0.0, 5.657, 5.035], [-0.0, 7.07, 7.049], [1.914, 8.557, 7.049], [1.982, 9.91, 5.02], [3.996, 0.004, 1.007], [3.996, 1.409, 3.021], [6.011, 2.805, 3.021], [6.01, 4.212, 1.023], [3.996, 0.004, 5.035], [3.996, 1.41, 7.049], [5.994, 2.828, 7.049], [6.01, 4.212, 5.019], [3.996, 5.577, 1.093], [3.996, 7.053, 3.021], [5.995, 8.477, 3.021], [6.01, 9.91, 1.022], [3.996, 5.577, 4.949], [3.996, 7.058, 7.049], [6.078, 8.557, 7.049], [6.01, 9.91, 5.02]]}}, "second_layer": {"material": "ZnSe", "cell": "four atoms", "unstrained_a_by_Vegards_law_A": 5.647, "mean_strain_in_plane_percent": 0.07, "strain_along_growth_axis_percent": -0.04, "mean_tensile_stress_in_plane_GPa": 0.1, "mean_bond_lengths_A": {"Zn–Se": 2.446}, "band_gap_eV": {"HSE06": 2.44, "HSE06 with spin–orbit coupling": 2.318}, "HSE06_valleys_above_conduction_edge_eV": {"Γ": [-0.0], "L": [1.22, 1.22, 1.23, 1.23], "X": [1.39, 1.39, 1.39], "Δ": [1.51, 1.51, 1.51]}, "r2SCAN_splitting_of_top_two_valence_bands_eV": 0.003, "structure_before_relaxing": {"cell_A": [[3.996, 0.0, 0.0], [0.0, 5.651, 0.0], [0.0, 0.0, 3.991]], "symbols": ["Zn", "Se", "Zn", "Se"], "positions_A": [[0.0, 0.0, 0.998], [0.0, 1.413, 2.994], [1.998, 2.826, 2.994], [1.998, 4.238, 0.998]]}, "structure_after_relaxing": {"cell_A": [[3.996, 0.0, 0.0], [0.0, 5.651, 0.0], [0.0, 0.0, 3.991]], "symbols": ["Zn", "Se", "Zn", "Se"], "positions_A": [[0.0, 0.0, 0.998], [0.0, 1.413, 2.994], [1.998, 2.826, 2.994], [1.998, 4.238, 0.998]]}}, "superlattice_before_relaxing": {"cell_A": [[7.992, 0.0, 0.0], [0.0, 11.302, 0.0], [0.0, 0.0, 32.078]], "symbols": ["Ge", "Ge", "Ge", "Ge", "Ge", "Ge", "Ge", "Ge", "Ge", "Ge", "Ge", "Ge", "Ge", "Ge", "Ge", "Ge", "Ge", "Ge", "Ge", "Ge", "Ge", "Ge", "Ge", "Ge", "Ge", "Ge", "Ge", "Ge", "Ge", "Sn", "Ge", "Ge", "Ge", "Ge", "Ge", "Ge", "Ge", "Ge", "Ge", "Ge", "Ge", "Ge", "Ge", "Ge", "Ge", "Ge", "Ge", "Ge", "Ge", "Ge", "Ge", "Ge", "Ge", "Ge", "Ge", "Ge", "Ge", "Ge", "Ge", "Ge", "Ge", "Sn", "Ge", "Ge", "Zn", "Se", "Zn", "Se", "Zn", "Se", "Zn", "Se", "Zn", "Se", "Zn", "Se", "Zn", "Se", "Zn", "Se", "Zn", "Se", "Zn", "Se", "Zn", "Se", "Zn", "Se", "Zn", "Se", "Zn", "Se", "Zn", "Se", "Zn", "Se", "Zn", "Se", "Zn", "Se", "Zn", "Se", "Zn", "Se", "Zn", "Se", "Zn", "Se", "Zn", "Se", "Zn", "Se", "Zn", "Se", "Zn", "Se", "Zn", "Se", "Zn", "Se", "Zn", "Se", "Zn", "Se", "Zn", "Se", "Zn", "Se"], "positions_A": [[-0.0, 0.027, 1.023], [-0.0, 1.409, 3.021], [1.981, 2.805, 3.021], [1.982, 4.212, 1.023], [-0.0, 0.026, 5.019], [-0.0, 1.411, 7.049], [1.998, 2.828, 7.049], [1.982, 4.212, 5.019], [-0.0, 5.657, 1.008], [-0.0, 7.061, 3.021], [1.997, 8.477, 3.021], [1.982, 9.91, 1.022], [-0.0, 5.657, 5.035], [-0.0, 7.07, 7.049], [1.914, 8.557, 7.049], [1.982, 9.91, 5.02], [3.996, 0.004, 1.007], [3.996, 1.409, 3.021], [6.011, 2.805, 3.021], [6.01, 4.212, 1.023], [3.996, 0.004, 5.035], [3.996, 1.41, 7.049], [5.994, 2.828, 7.049], [6.01, 4.212, 5.019], [3.996, 5.577, 1.093], [3.996, 7.053, 3.021], [5.995, 8.477, 3.021], [6.01, 9.91, 1.022], [3.996, 5.577, 4.949], [3.996, 7.058, 7.049], [6.078, 8.557, 7.049], [6.01, 9.91, 5.02], [-0.0, 0.027, 9.08], [-0.0, 1.409, 11.078], [1.981, 2.805, 11.078], [1.982, 4.212, 9.08], [-0.0, 0.026, 13.076], [-0.0, 1.411, 15.106], [1.998, 2.828, 15.106], [1.982, 4.212, 13.076], [-0.0, 5.657, 9.064], [-0.0, 7.061, 11.078], [1.997, 8.477, 11.078], [1.982, 9.91, 9.079], [-0.0, 5.657, 13.091], [-0.0, 7.07, 15.106], [1.914, 8.557, 15.106], [1.982, 9.91, 13.077], [3.996, 0.004, 9.064], [3.996, 1.409, 11.078], [6.011, 2.805, 11.078], [6.01, 4.212, 9.08], [3.996, 0.004, 13.092], [3.996, 1.41, 15.106], [5.994, 2.828, 15.106], [6.01, 4.212, 13.076], [3.996, 5.577, 9.15], [3.996, 7.053, 11.078], [5.995, 8.477, 11.078], [6.01, 9.91, 9.079], [3.996, 5.577, 13.006], [3.996, 7.058, 15.106], [6.078, 8.557, 15.106], [6.01, 9.91, 13.077], [0.0, 0.0, 17.111], [0.0, 1.413, 19.107], [1.998, 2.826, 19.107], [1.998, 4.238, 17.111], [0.0, 0.0, 21.102], [0.0, 1.413, 23.098], [1.998, 2.826, 23.098], [1.998, 4.238, 21.102], [0.0, 0.0, 25.094], [0.0, 1.413, 27.089], [1.998, 2.826, 27.089], [1.998, 4.238, 25.094], [0.0, 0.0, 29.085], [0.0, 1.413, 31.081], [1.998, 2.826, 31.081], [1.998, 4.238, 29.085], [0.0, 5.651, 17.111], [0.0, 7.064, 19.107], [1.998, 8.476, 19.107], [1.998, 9.889, 17.111], [0.0, 5.651, 21.102], [0.0, 7.064, 23.098], [1.998, 8.476, 23.098], [1.998, 9.889, 21.102], [0.0, 5.651, 25.094], [0.0, 7.064, 27.089], [1.998, 8.476, 27.089], [1.998, 9.889, 25.094], [0.0, 5.651, 29.085], [0.0, 7.064, 31.081], [1.998, 8.476, 31.081], [1.998, 9.889, 29.085], [3.996, 0.0, 17.111], [3.996, 1.413, 19.107], [5.994, 2.826, 19.107], [5.994, 4.238, 17.111], [3.996, 0.0, 21.102], [3.996, 1.413, 23.098], [5.994, 2.826, 23.098], [5.994, 4.238, 21.102], [3.996, 0.0, 25.094], [3.996, 1.413, 27.089], [5.994, 2.826, 27.089], [5.994, 4.238, 25.094], [3.996, 0.0, 29.085], [3.996, 1.413, 31.081], [5.994, 2.826, 31.081], [5.994, 4.238, 29.085], [3.996, 5.651, 17.111], [3.996, 7.064, 19.107], [5.994, 8.476, 19.107], [5.994, 9.889, 17.111], [3.996, 5.651, 21.102], [3.996, 7.064, 23.098], [5.994, 8.476, 23.098], [5.994, 9.889, 21.102], [3.996, 5.651, 25.094], [3.996, 7.064, 27.089], [5.994, 8.476, 27.089], [5.994, 9.889, 25.094], [3.996, 5.651, 29.085], [3.996, 7.064, 31.081], [5.994, 8.476, 31.081], [5.994, 9.889, 29.085]]}, "superlattice_after_relaxing": {"cell_A": [[7.992, 0.0, 0.0], [0.0, 11.302, 0.0], [0.0, 0.0, 32.078]], "symbols": ["Ge", "Ge", "Ge", "Ge", "Ge", "Ge", "Ge", "Ge", "Ge", "Ge", "Ge", "Ge", "Ge", "Ge", "Ge", "Ge", "Ge", "Ge", "Ge", "Ge", "Ge", "Ge", "Ge", "Ge", "Ge", "Ge", "Ge", "Ge", "Ge", "Sn", "Ge", "Ge", "Ge", "Ge", "Ge", "Ge", "Ge", "Ge", "Ge", "Ge", "Ge", "Ge", "Ge", "Ge", "Ge", "Ge", "Ge", "Ge", "Ge", "Ge", "Ge", "Ge", "Ge", "Ge", "Ge", "Ge", "Ge", "Ge", "Ge", "Ge", "Ge", "Sn", "Ge", "Ge", "Zn", "Se", "Zn", "Se", "Zn", "Se", "Zn", "Se", "Zn", "Se", "Zn", "Se", "Zn", "Se", "Zn", "Se", "Zn", "Se", "Zn", "Se", "Zn", "Se", "Zn", "Se", "Zn", "Se", "Zn", "Se", "Zn", "Se", "Zn", "Se", "Zn", "Se", "Zn", "Se", "Zn", "Se", "Zn", "Se", "Zn", "Se", "Zn", "Se", "Zn", "Se", "Zn", "Se", "Zn", "Se", "Zn", "Se", "Zn", "Se", "Zn", "Se", "Zn", "Se", "Zn", "Se", "Zn", "Se", "Zn", "Se"], "positions_A": [[0.001, 0.002, 1.106], [0.0, 1.575, 2.976], [1.987, 2.982, 3.013], [2.002, 4.289, 0.955], [0.0, 0.197, 4.992], [0.0, 1.576, 7.026], [2.0, 2.986, 7.055], [1.978, 4.358, 5.023], [0.001, 5.678, 1.121], [0.001, 7.234, 3.022], [1.995, 8.65, 3.045], [2.005, 9.919, 0.959], [0.0, 5.807, 5.021], [0.0, 7.227, 7.031], [1.914, 8.713, 7.054], [1.977, 10.073, 5.036], [3.997, 0.022, 1.127], [3.996, 1.584, 3.021], [6.006, 2.982, 3.013], [5.991, 4.289, 0.955], [3.996, 0.158, 5.025], [3.996, 1.568, 7.034], [5.992, 2.986, 7.055], [6.014, 4.358, 5.023], [3.997, 5.693, 1.09], [3.996, 7.24, 2.981], [5.998, 8.65, 3.045], [5.988, 9.919, 0.959], [3.996, 5.716, 4.888], [3.996, 7.21, 6.996], [6.078, 8.713, 7.054], [6.015, 10.073, 5.036], [-0.0, 0.184, 9.048], [-0.0, 1.565, 11.044], [1.981, 2.963, 11.076], [1.983, 4.374, 9.08], [-0.0, 0.195, 13.044], [-0.001, 1.458, 15.137], [1.997, 2.854, 14.978], [1.984, 4.398, 13.063], [-0.0, 5.814, 9.041], [-0.0, 7.216, 11.048], [1.995, 8.631, 11.075], [1.983, 10.068, 9.08], [-0.0, 5.839, 13.067], [-0.001, 7.132, 15.149], [1.93, 8.58, 14.99], [1.984, 10.083, 13.064], [3.996, 0.161, 9.041], [3.996, 1.568, 11.047], [6.01, 2.963, 11.076], [6.009, 4.374, 9.08], [3.995, 0.178, 13.058], [3.995, 1.458, 15.14], [5.994, 2.854, 14.978], [6.007, 4.398, 13.063], [3.996, 5.741, 9.116], [3.996, 7.214, 11.049], [5.996, 8.631, 11.075], [6.009, 10.068, 9.08], [3.995, 5.768, 12.995], [3.995, 7.068, 15.222], [6.061, 8.58, 14.99], [6.007, 10.083, 13.064], [-0.001, 0.016, 17.049], [-0.001, 1.244, 19.173], [1.986, 2.641, 19.138], [1.963, 4.099, 17.145], [-0.001, -0.169, 21.152], [-0.0, 1.265, 23.126], [1.996, 2.677, 23.1], [1.997, 4.094, 21.107], [0.0, -0.146, 25.117], [0.001, 1.266, 27.108], [1.997, 2.674, 27.072], [1.997, 4.093, 25.09], [0.001, -0.168, 29.089], [0.001, 1.313, 31.07], [1.999, 2.799, 31.159], [1.997, 4.079, 29.059], [-0.001, 5.637, 17.028], [-0.001, 6.908, 19.134], [1.992, 8.311, 19.106], [1.981, 9.828, 17.141], [-0.001, 5.505, 21.128], [-0.0, 6.918, 23.12], [1.996, 8.328, 23.102], [2.0, 9.734, 21.102], [0.0, 5.506, 25.115], [0.001, 6.92, 27.108], [1.999, 8.33, 27.073], [1.998, 9.748, 25.089], [0.001, 5.482, 29.089], [0.001, 6.968, 31.07], [2.006, 8.444, 31.154], [1.999, 9.737, 29.061], [3.995, -0.009, 17.034], [3.995, 1.258, 19.146], [6.004, 2.641, 19.138], [6.027, 4.099, 17.145], [3.995, -0.154, 21.131], [3.995, 1.267, 23.118], [5.995, 2.677, 23.1], [5.993, 4.094, 21.107], [3.996, -0.144, 25.114], [3.997, 1.268, 27.108], [5.996, 2.674, 27.072], [5.995, 4.093, 25.09], [3.997, -0.167, 29.092], [3.997, 1.314, 31.077], [5.995, 2.799, 31.159], [5.997, 4.079, 29.059], [3.995, 5.502, 17.199], [3.995, 6.913, 19.195], [5.997, 8.311, 19.106], [6.009, 9.828, 17.141], [3.995, 5.502, 21.172], [3.995, 6.923, 23.145], [5.995, 8.328, 23.102], [5.99, 9.734, 21.102], [3.996, 5.5, 25.124], [3.997, 6.92, 27.107], [5.995, 8.33, 27.073], [5.994, 9.748, 25.089], [3.997, 5.472, 29.074], [3.997, 6.961, 31.038], [5.987, 8.445, 31.154], [5.995, 9.737, 29.061]]}, "run_times": ["r²SCAN+rVV10 relaxation of a strained layer in VASP, 2 runs (4 to 32 atoms): 47 to 2,249 s each on 16 vCPUs (AMD EPYC).", "r²SCAN and HSE06 levels of a strained layer in VASP, 2 runs (4 to 32 atoms): 163 to 3,306 s each on 16 vCPUs (AMD EPYC).", "r²SCAN levels of a strained layer, without and with spin–orbit coupling, in VASP, 2 runs (4 to 32 atoms): 51 to 1,308 s each on 16 vCPUs (AMD EPYC).", "r²SCAN relaxation of the superlattice in VASP (128 atoms): 4,610 s on 60 vCPUs (AMD EPYC)."]}